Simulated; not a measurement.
{"formula": "Na6(SO4)2ClF", "space_group": "Fm-3m", "property": "elastic stiffness", "method": {"name": "r²SCAN, from the stresses under strains of about 1% with the atoms relaxed, at 0 K", "program": "dft", "known_error": "In our tests of r²SCAN on semiconductors and insulators without moments, the bulk modulus was typically 6% from the measured one (167 crystals), and the shear modulus 4%, mostly too high (57)."}, "notes": ["The constants are the independent ones, in Voigt's notation.", "The first three moduli are a polycrystal's, as Hill's means of Reuss's and Voigt's bounds, and they give the sound speeds and the Debye temperature. The hydrostatic bulk modulus is a single crystal's, in the limit of zero pressure. The minimum conductivity is Cahill's estimate of what vibrations alone would carry in the same solid fully disordered, at high temperature, and isn't the crystal's.", "An elastically stable crystal can still have unstable vibrations.", "The remaining notes are on the crystal's structure and ground state.", "The gap in r²SCAN is typically 20 to 30% too narrow, by our tests."], "values": {"bulk_modulus_GPa": 46.8, "shear_modulus_GPa": 29.9, "young_modulus_GPa": 73.9, "poisson_ratio": 0.24, "elastically_stable": true, "elastic_constants_GPa": {"C11": 86.3, "C12": 27.0, "C44": 30.1}, "density_g_per_cm3": 2.53, "hydrostatic_bulk_modulus_GPa": 46.8, "bulk_modulus_bounds_GPa": [46.8, 46.8], "shear_modulus_bounds_GPa": [29.9, 29.9], "universal_anisotropy_index": 0.01, "bulk_over_shear_modulus": 1.56, "young_moduli_along_x_y_z_GPa": [73.4, 73.4, 73.4], "linear_compressibilities_along_x_y_z_per_TPa": [7.13, 7.13, 7.13], "longitudinal_sound_speed_km_per_s": 5.86, "transverse_sound_speed_km_per_s": 3.44, "mean_sound_speed_km_per_s": 3.81, "debye_temperature_K": 471, "minimum_lattice_thermal_conductivity_W_per_m_K": 1.2}, "measured": ["Measured: density 2.5 g/cm³ (sulphohalite)."], "structure": {"cell": {"a": 10.037}, "sites": [["Na", "24e", 0.2782, 0, 0], ["S", "8c", 0.25, 0.25, 0.25], ["Cl", "4a", 0, 0, 0], ["O", "32f", 0.3353, 0.3353, 0.3353], ["F", "4b", 0.5, 0.5, 0.5]], "relaxed_in": "r²SCAN", "starting_structure": "a measured one from the Crystallography Open Database"}, "ground_state": {"method": "r²SCAN", "program": "dft", "energy_above_hull_meV_per_atom": 0, "magnetic_order": "none"}, "run_times": {"this_property": ["r²SCAN relaxation in a fixed cell for the elastic constants, 2 runs (18 atoms, 4×4×4 k-mesh, 5 steps): 14 to 16 s each on 16 vCPUs (AMD EPYC)."]}}